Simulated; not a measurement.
{"formula": "NaVO3", "space_group": "C2/c", "property": "second-order optical susceptibility", "method": {"name": "the symmetry of the structure as r²SCAN relaxed it, within 0.03 Å", "program": "dft", "known_error": "It is exact for that structure, but the relaxation can lose a weak distortion, and can't find one that the starting structure's symmetry forbids."}, "notes": ["The remaining notes are on the crystal's structure and ground state.", "A measured crystal that otherwise matches it is reported with a distortion to a lower symmetry, which the calculated one lacks.", "In a chromate or an alkali metal's vanadate, the gap in r²SCAN can be too wide, as four were by 15 to 23% in our tests."], "values": {"powder_d_pm_per_V": 0.0, "largest_d_with_pump_and_harmonic_polarised_alike_pm_per_V": 0.0}, "structure": {"cell": {"a": 10.615, "b": 9.424, "c": 5.877, "beta": 109.62}, "sites": [["Na", "4e", 0, 0.088, 0.25], ["Na", "4e", 0, 0.7159, 0.25], ["V", "8f", 0.2078, 0.4102, 0.2327], ["O", "8f", 0.1276, 0.1001, 0.6662], ["O", "8f", 0.1434, 0.2513, 0.1738], ["O", "8f", 0.1476, 0.4967, 0.4498]], "relaxed_in": "r²SCAN", "starting_structure": "a measured one from the Crystallography Open Database"}, "ground_state": {"method": "r²SCAN", "program": "dft", "energy_above_hull_meV_per_atom": 0, "magnetic_order": "none"}, "notes_on_the_results": {"notes": ["It is zero, since the crystal has an inversion centre.", "The remaining notes are on the crystal's structure and ground state.", "The crystal's relaxation began in space group Cc with 20 atoms in the primitive cell, and ended within 0.03 Å of the higher symmetry of space group C2/c."]}}